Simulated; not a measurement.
{"formula": "KSr2NpO5", "space_group": "Immm", "property": "magnetic ground state among collinear orders", "method": {"name": "r²SCAN", "program": "dft", "known_error": "On compounds of Ce, Yb and the actinides in our tests, it told rightly whether a magnet has a net moment or is an antiferromagnet in 29 of 41, and gave moments to 30 of 43 that have no magnetic order."}, "notes": ["The moments are spins alone, and a site's is that within a sphere whose radius is about 0.4 of its atom's shortest bond.", "A label such as O2 counts that element's sites, in the structure's order.", "The values with spin–orbit coupling rest on a further run, with no atom moved and the spins started along c. All the others leave it out. A small change in an actinide's spin doesn't show that the coupling matters little.", "A partly filled 5f shell has several states in r²SCAN, and a calculation can end in one that is up to 0.1 eV per atom above the lowest, with another gap and another ranking of the magnetic orders.", "The moments on neptunium are the spins alone, without the orbital moment, which opposes the spin and is usually as large or larger. The real moments on neptunium, and their order, may be quite different, or they may vanish.", "r²SCAN puts the filled 5f levels of neptunium too high and the empty ones too low, so the real gap may be much wider than r²SCAN's, as it was by 1.5 to 2 eV in our tests of three dioxides.", "With spin–orbit coupling a gap in r²SCAN is usually too narrow, so it needn't be nearer the real one than the gap without."], "caution": "Some of these results are doubtful; see the notes after them.", "values": {"magnetic_order": "antiferromagnetic", "kind_of_order_is_decided_in_this_method": true, "net_moment_μB_per_formula_unit": 0.0, "site_moments_μB": {"Np": [1.8, -1.8], "O2": [0.05, -0.05]}, "with_spin_orbit": {"sizes_of_spin_moments_μB": {"Np": 1.68}}, "without_it_on_the_same_k_points": {"sizes_of_spin_moments_μB": {"Np": 1.8}}, "list_of_orders": [{"order": "the ground state's order (spins opposed in all of the Np–Np pairs at 4.34 Å, none at 6.25 Å and half at 7.01 Å)", "energy_meV_per_magnetic_atom": -6.9}, {"order": "spins opposed in all of the Np–Np pairs at 4.34 Å, all at 6.25 Å and half at 7.01 Å", "energy_meV_per_magnetic_atom": -6.9}, {"order": "spins opposed in none of the Np–Np pairs at 4.34 Å, none at 6.25 Å and all at 7.01 Å", "energy_meV_per_magnetic_atom": -0.3}, {"order": "spins opposed in none of the Np–Np pairs at 4.34 Å, all at 6.25 Å and half at 7.01 Å", "energy_meV_per_magnetic_atom": -0.1}, {"order": "parallel spins", "energy_meV_per_magnetic_atom": 0}]}, "structure": {"cell": {"a": 4.342, "b": 6.249, "c": 11.764}, "sites": [["K", "2a", 0, 0, 0], ["Sr", "4j", 0.5, 0, 0.2791], ["Np", "2c", 0.5, 0.5, 0], ["O", "2d", 0.5, 0, 0.5], ["O", "8l", 0, 0.2225, 0.3638]], "relaxed_in": "r²SCAN", "starting_structure": "a calculated one from the Alexandria database"}, "ground_state": {"method": "r²SCAN", "program": "dft", "energy_above_hull_meV_per_atom": 50}, "notes_on_the_results": {"notes": ["By their coarse meshes of k-points, the list's energies can be several meV off.", "Spins are opposed in all of the Np–Np pairs at 4.34 Å and in none at 6.25 Å. The spins form alternating (101) layers, 4.1 Å apart. The pairs that O bridges at over 140° are Np–O–Np at 4.34 Å (180°), all opposed.", "This is the lowest state found from six collinear starts. The list's distances and energies, per Np, are from rougher runs with fewer k-points, on the structure relaxed from parallel spins. With the full k-points, and relaxed only where that promised a gain, this state lies 6.9 meV per Np below parallel spins. Relaxing this order promised next to no gain, so its structure is the one to which the parallel start relaxed. The list leaves out the state without moments, which lies at +585.", "A run with spin–orbit coupling can settle in several states, so it was started both afresh and from the saved density of a run without the coupling. The start from the density gives the values with the coupling, since it ended 47 meV per Np atom below the fresh start, which had a gap of 0.87 eV. These starts can't rule out a still lower state. Each run that read the density was on the DFT code, and its time includes a repeat of the run that saved it."]}}